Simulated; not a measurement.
{"property": "XPS core-level shifts at a defect", "host": "silicon", "formula": "Si", "space_group": "Fd-3m", "defect": "an interstitial Pd", "symbol": "Pd_i(0)", "charge": 0, "series": ["Core-level shifts of the host's atoms around an interstitial guest in silicon"], "method": "Every value is calculated by DFT, and not measured, in the plane-wave PAW program VASP 6.6.1. The cell has 216 sites, on a lattice from r²SCAN in our DFT code, with one mean-value k-point, a cutoff of 320 eV and the PAW files Pd and Si_GW. The start is the lowest state of this charge in an earlier search of many sites, shapes and spins, in r²SCAN and HSE06. Its relaxation is in the meta-GGA r²SCAN, as a closed shell. That state's bonds, charges and core levels are used to choose at most three atoms, within 5.5 Å of the defect. On that structure, r²SCAN, the screened hybrid HSE06 and the GGA PBEsol give each one's binding energy as the difference of two total energies (ΔSCF), without and with a whole core hole. Its electron leaves the cell, the valence electrons relax, and the atoms and the other core electrons are held. The hole has no spin, and there is no spin–orbit coupling. Such an energy holds a constant of the PAW file, so only its shift is given, from a reference in the same supercell. Our own code aligns each cell with the perfect one by its far atoms' core levels, and takes out the potential of a charged defect's images, as Kumagai and Oba's point charges (Phys. Rev. B 89, 195205) in the crystal's calculated static permittivity. The warm-ups start from neutral atoms' density, which in a charged cell draws a harmless warning from VASP's mixer (BRMIX).", "definitions": "A positive shift is to a higher binding energy. It's that between two peaks of one sample, with one Fermi level, in the limit of few defects. A defect that moves the Fermi level also moves all the peaks together, which isn't counted. A charged defect's own potential is counted, with no screening by free carriers or by a nearby defect of the other sign. The initial-state part is from the Kohn–Sham core level in the ground state, and the screening part is the rest, which is negative where the electrons screen the hole better than at the reference. The final state is the one that an SCF with a closed shell reached, and there are no satellites, widths or intensities. Few atoms lie beside a dilute defect, so a shift doesn't show that its peak could be seen. A small v is a vacancy.", "lab_check": "This method missed its lab check, whose mark was a mean miss of 25%. On 36 shifts of a host's atom with one or two known bonds changed, r²SCAN's mean miss was 0.63 eV, or 56% of the measured shifts' mean size (59% in HSE06 and 52% in PBEsol). Of the 34 that were measured at 0.3 eV or more, it gave 33 the right sign and 1 almost no shift, but it gave the smaller shift of Si–H in silicon the wrong sign. All are lines of O, C, Si, Ge or As, so no metal's line was checked, and none was measured at a lone defect in a bulk crystal. They are of the same bond at a surface, at an interface or in a film, where its strain, screening and charge differ. Our shift was too large in 13 of the 14 where our defect was charged (mostly O–H), and too small in 15 of the 22 where it was neutral. On 6 shifts between two forms of a guest, mostly in heavily doped or implanted samples, r²SCAN's mean miss was 2.55 eV (89%), with every sign right. Most of that miss is from two shifts in SiO₂ between forms of opposite charge, which it made about 2.5 times too large.", "known_error": "In our tests in r²SCAN, a cell about twice as large moved 35 shifts at 16 charged defects by a mean 0.02 eV (1.5% of their mean size) and at most 0.08, and 12 shifts at 6 neutral ones by a mean 0.04 eV (6%) and at most 0.15, at a deep defect in silicon. A cutoff of 600 eV with harder PAW files for the light elements moved 20 shifts by a mean 0.01 eV (0.7%). Like atoms' core levels in the perfect cells differ by up to 0.04 eV, and mostly by under 0.01, so a shift of under 0.1 eV means little. Searching 47 defects again, with three times the random moves, found a state that was over 0.1 eV lower at 5 of their 154 stable charges (3%), all in oxides.", "notes": ["Of the reference Pd_Si(0): In the search for starts, another spin was too close to this closed shell to tell which is lower.", "With one k-point, atoms that should be alike beside a deep defect in silicon can differ in their places and shifts, and the most shifted of them is the one given. ", "In our tests on a few gas molecules, the frozen core of this PAW file for Si made Si 2p shifts about 10% larger than all-electron ΔSCF's in PySCF with bonds to F or Cl, and about 20% with bonds to O."], "lines": [{"line": "Pd 3d", "atom": "Pd1", "which": "the defect's own Pd", "neighbours_in_r²SCAN": "10 Si at 2.44 to 2.78 Å", "against": "the line of Pd_Si(0) in the same crystal", "no_value": {"r²SCAN": "Its reference gave no value. With the core hole, the far atoms feel about half of the usual charge or less, by a rough test of ours. So unless a filled defect level is only polarised, the valence band may have given the defect much of an electron, leaving a hole spread over the cell, whose energy this cell can't give."}}, {"line": "Si 2p", "atom": "Si5", "which": "the Si whose bonds the defect changes most, or one of several such, which is on or near a site of its own, 2.5 Å from the nearest part of the defect", "neighbours_in_r²SCAN": "4 Si at 2.33 to 2.41 Å and 1 Pd at 2.48 Å", "against": "the line of Si in the perfect crystal", "shift_eV": {"r²SCAN": 0.08, "HSE06": 0.08, "PBEsol": 0.06}, "agreement_between_methods": "The three methods agree that it's within 0.1 eV of zero. They span 0.02 eV.", "parts_in_r²SCAN_eV": {"initial_state": 0.14, "screening": -0.06}, "alignment_and_images_included_in_r²SCAN_eV": 0.05, "reference_sites_in_r²SCAN": [{"neighbours": "4 Si at 2.36 Å"}]}], "structure_in_r²SCAN": {"shape": "One Pd lies between the sites, with 10 Si at 2.44 to 2.78 Å.", "largest_force_eV_per_Å": 0.03, "triplet_above_the_closed_shell_at_this_structure_and_k_point_eV": 1.06, "nearest_and_most_shifted_atoms": {"columns": "atom, x, y and z (Å from the defect's middle), and initial-state shift (eV; Pd 3d and Si 2p) from its own site in the perfect crystal, or for one of the defect's own atoms from its reference", "rows": ["Pd1 0.000 0.000 0.000 -0.94", "Si2 -1.397 -1.436 1.392 +0.13", "Si3 1.454 1.416 1.381 +0.13", "Si4 -1.384 1.416 -1.457 +0.13", "Si5 1.442 -1.410 -1.446 +0.14", "Si6 0.030 -0.010 2.711 +0.11", "Si7 -2.714 -0.008 -0.033 +0.11", "Si8 0.034 2.743 -0.036 +0.10", "Si9 0.027 -2.750 -0.029 +0.11", "Si10 2.779 -0.002 -0.032 +0.10", "Si11 0.030 0.000 -2.782 +0.10", "Si12 -1.333 1.361 4.050 +0.00", "Si13 -4.055 1.361 1.329 +0.00", "Si14 -1.334 4.082 1.329 +0.00", "Si15 1.397 -1.371 4.052 -0.01", "Si16 -4.055 -1.370 -1.401 -0.01"]}, "references": {"Pd_Si(0)": "One Pd lies on a 4-fold site of Si, with 4 Si at 2.33 to 2.37 Å."}, "primitive_cell_Å": ["0.0000 2.7221 -2.7221", "-2.7221 -2.7221 0.0000", "0.0000 2.7221 2.7221"], "supercell_matrix": [[-3, -6, -3], [-3, 0, 3], [-3, 0, -3]], "nearest_image_Å": 16.3}, "run_times": ["r²SCAN relaxation in VASP, with core levels and a triplet's single point, 2 runs (216 to 217 atoms): 496 to 966 s each on 16 vCPUs (AMD EPYC).", "r²SCAN relaxation of the perfect cell in VASP, with core levels and Bader charges (216 atoms): 466 s on 16 vCPUs (AMD EPYC).", "r²SCAN single point in VASP, and its Bader charges in critic2 (216 atoms): 447 s on 16 vCPUs (Intel Xeon).", "r²SCAN single points without a core hole and with each, in VASP, from a semilocal warm-up, 3 runs (216 to 217 atoms): 488 to 1,063 s each on 16 vCPUs (AMD EPYC, Intel Xeon).", "HSE06 single point without a core hole, in VASP, from a semilocal warm-up, 2 runs (216 to 217 atoms): 1,251 to 1,742 s each on 16 vCPUs (AMD EPYC).", "HSE06 single point with a core hole, in VASP, from a semilocal warm-up, 2 runs (216 to 217 atoms): 870 to 1,030 s each on 16 vCPUs (AMD EPYC).", "PBEsol single points without a core hole and with each, in VASP, from a semilocal warm-up, 2 runs (216 to 217 atoms): 297 to 531 s each on 16 vCPUs (AMD EPYC).", "PBEsol single point without a core hole, in VASP, from a semilocal warm-up (216 atoms): 156 s on 16 vCPUs (AMD EPYC)."]}